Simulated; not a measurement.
{"formula": "FePd5S", "space_group": "P4/mmm", "property": "magnetocrystalline anisotropy and orbital moments", "method": {"name": "r²SCAN with spin–orbit coupling, in the projected form, by second variation, summed by tetrahedra", "program": "dft", "known_error": "On 20 ferromagnetic metals in our tests, given their measured structures and orders, it had the measured easy direction for 16 and the anisotropy constant within a factor of two for 10, but another order can reverse its sign. r²SCAN has no unique form for spins that can tilt. On 60 random magnets with small cells, in the DFT code but with smearing, older PAW data and coarser k-meshes, the spin–orbit part in its multicollinear form, which we trust less, differed from the projected form's by a median of 21%, and had the other sign for 6. In the projected form, second variation came within 10% of self-consistent runs for 56 of the 58 of those that had both."}, "notes": ["The anisotropy is for 0 K, and includes the dipolar energy. We haven't tested the orbital moments against measurements.", "An element's sites are numbered as they come in the structure.", "The remaining notes are on the crystal's structure and ground state.", "r²SCAN can give a metal moments that are too large, or that the real one lacks, and can choose the wrong order."], "structure": {"cell": {"a": 3.917, "c": 6.826}, "sites": [["Fe", "1a", 0, 0, 0], ["Pd", "1c", 0.5, 0.5, 0], ["Pd", "4i", 0, 0.5, 0.2805], ["S", "1d", 0.5, 0.5, 0.5]], "relaxed_in": "r²SCAN", "starting_structure": "a calculated one from the Alexandria database"}, "values": {"anisotropy_constant_MJ_per_m3": -0.56, "anisotropy_energy_meV_per_magnetic_atom": -0.37, "easy_plane_at_right_angles_to": "c", "direction_is_clear_of_the_k_point_error": true, "orbital_moments_μB": {"spins along c": {"Fe": 0.07, "Pd1": 0.025, "Pd2": 0.015}, "spins along a": {"Fe": 0.064, "Pd1": 0.019, "Pd2": 0.018}}}, "ground_state": {"method": "r²SCAN", "program": "dft", "energy_above_hull_meV_per_atom": 38, "magnetic_order": "antiferromagnetic"}, "notes_on_the_results": {"notes": ["In the calculated order, spins are parallel out to 5.54 Å, and opposed in all of the Fe–Fe pairs at 6.83 Å and in none at 7.83 Å. The real crystal's pattern can be another.", "Spin–orbit coupling is added to the collinear state by second variation. In r²SCAN the spin moments within atomic spheres are Fe ±3.64, Pd1 ±0.22, Pd2 ±0.17 μB.", "The spins lie in the plane at right angles to c. Along c they cost 0.368 meV per magnetic atom more, so K = −0.56 MJ/m³, to within about 0.04 from the k-points and how they are summed.", "In meV per magnetic atom, the energy along a less that along c is made of −0.227 from spin–orbit coupling in second variation with smearing, −0.039 from removing the smearing and −0.102 from the dipolar fields between the atoms (without a sample's shape). Half the change in each element's spin–orbit energy is Fe +0.209, Pd −0.447, S +0.004. That splits what two elements cause together equally between them, and would add up to the first part if second order were exact.", "Orbital moments are means over a site's atoms, projected on orthogonalised (Löwdin) atomic orbitals, in second variation, and positive where parallel to the atom's spin.", "The dipolar part is summed over the spin density of the run without spin–orbit coupling. It leaves out each atom's field on itself, taking an atom to be all the points that lie nearest to it.", "In its projected form, r²SCAN sees the spin density only along the direction that is being tested, so a tilt of the spins away from that direction has no exchange field.", "The finest k-mesh has 1,600 points. The directions' energies are summed on it by tetrahedra, which have no smearing but converge more slowly with the k-mesh. The density, the spin and orbital moments and the elements' shares have a Gaussian smearing of 0.1 eV. The PAW data and the cutoff, of 561 eV, are the defaults of the DFT code."]}, "run_times": {"this_property": ["r²SCAN single point (14 atoms, 200 k-points, spin-polarised): 33 s on 4 vCPUs (Intel Xeon).", "NumPy and SciPy, dipolar sum over the spin density: 9 s on 4 vCPUs (Intel Xeon).", "r²SCAN single point with force-theorem magnetic anisotropy, continued from the converged state (14 atoms, 200 k-points, 1,600-point k-mesh for the non-self-consistent bands, spin-polarised): 6.3 min on 4 vCPUs (Intel Xeon).", "Together these used 28 vCPU-minutes."]}}